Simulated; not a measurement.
{"formula": "La2MgZrO6", "space_group": "P2_1/c", "property": "refractive index and optical absorption", "method": {"name": "r²SCAN by independent particles, moved to HSE06's gap, without excitons, local fields, phonons or spin–orbit coupling", "program": "dft", "known_error": "In our tests on 54 crystals with direct gaps over 1.2 eV, it missed the refractive index measured below the gap by 3% on average, while Abbe numbers were about a quarter too high, and absorption near the edge was often only half the measured."}, "notes": ["r²SCAN misplaces the f levels of La, so the transitions from or to them are unreliable.", "Coordinates of k are in the reciprocal axes of the conventional cell.", "The remaining notes are on the crystal's structure and ground state.", "The gap in r²SCAN is typically 20 to 30% too narrow, by our tests."], "values": {"refractive_index_at_long_wavelengths": 2.03, "electronic_permittivity": 4.1, "refractive_index_at_589_nm": 2.06, "refractive_index_at_589_nm_by_polarisation": {"at 23° from c": 2.04, "along b": 2.06, "at 11° from a": 2.08}, "birefringence_at_long_wavelengths": 0.035, "birefringence_at_589_nm": 0.037, "abbe_number": 41, "onset_of_direct_absorption_at_1_per_μm_eV": 6.01, "onset_above_band_gap_eV": 0.07, "onset_of_direct_absorption_at_10_per_μm_eV": 6.23, "direct_absorption_at_589_nm_per_μm": 0, "efficiency_of_an_ideal_solar_cell_0.5_μm_thick_by_direct_absorption_percent": 0.0}, "structure": {"cell": {"a": 5.671, "b": 5.784, "c": 9.856, "beta": 124.85}, "sites": [["La", "4e", 0.2377, 0.0435, 0.7488], ["Mg", "2a", 0, 0, 0], ["Zr", "2d", 0.5, 0, 0.5], ["O", "4e", 0.1548, 0.2035, 0.4498], ["O", "4e", 0.2432, 0.7061, 0.4471], ["O", "4e", 0.348, 0.0315, 0.2507]], "relaxed_in": "r²SCAN", "starting_structure": "a calculated one from the Alexandria database"}, "ground_state": {"method": "r²SCAN", "program": "dft", "energy_above_hull_meV_per_atom": 4, "magnetic_order": "none"}, "notes_on_the_results": {"notes": ["Every transition is moved up by 1.13 eV, which makes the least direct gap 5.94 eV, as in HSE06. That is also its band gap.", "The transition across r²SCAN's least direct gap, at the zone-boundary point k = (0.5, 0, 0), is forbidden or nearly so: its Kane energy 2|p|²/m is under 0.01 eV. The first transition at that point whose mean Kane energy is 1 eV or more lies 0.27 eV higher.", "Some polarisation reaches 1 per μm at 5.98 eV, and at 6.12 eV all of them do, a spread of 0.14 eV. The first polarisation lies along b and the last at 10° from a, 90° apart.", "Up to 13 eV, the mean ε₂, smoothed, has peaks of 5.8 at 7.1 eV, 6.1 at 10.3 eV and 5.5 at 11.8 eV.", "The onsets share the error of HSE06's gap. In our tests on crystals other than halides to which it gave 4 to 6 eV, HSE06 missed 14 measured band gaps by 0.4 eV on average, nearly always too narrow, and 28 edges of absorption by as much, either way."]}, "run_times": {"this_property": ["HSE06 single point with band energies (20 atoms, 24 k-points, bands at 6 k-points): 28 s on 16 vCPUs (AMD EPYC).", "r²SCAN single point with independent-particle optics, 2 runs (20 atoms, 72 k-points): 33 s (1 k-point for the optics, 96 empty bands) and 11 min (117 empty bands) on 4 vCPUs (AMD EPYC).", "Together these used 52 vCPU-minutes."]}}